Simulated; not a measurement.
{"formula": "K2SnP2O7", "space_group": "P2_1/c", "property": "elastic stiffness", "method": {"name": "r²SCAN, from the stresses under strains of about 1% with the atoms relaxed, at 0 K", "program": "dft", "known_error": "In our tests of r²SCAN on semiconductors and insulators without moments, the bulk modulus was typically 6% from the measured one (167 crystals), and the shear modulus 4%, mostly too high (57)."}, "notes": ["The constants are the independent ones, in Voigt's notation, with x along a and y in the plane of a and b.", "The first three moduli are a polycrystal's, as Hill's means of Reuss's and Voigt's bounds, and they give the sound speeds and the Debye temperature. The hydrostatic bulk modulus is a single crystal's, in the limit of zero pressure. The minimum conductivity is Cahill's estimate of what vibrations alone would carry in the same solid fully disordered, at high temperature, and isn't the crystal's.", "An elastically stable crystal can still have unstable vibrations.", "The values leave out spin–orbit coupling.", "The remaining notes are on the crystal's structure and ground state.", "The gap in r²SCAN is typically 20 to 30% too narrow, by our tests."], "structure": {"cell": {"a": 9.826, "b": 6.751, "c": 13.085, "beta": 117.51}, "sites": [["K", "4e", 0.0152, 0.1265, 0.1481], ["K", "4e", 0.4735, 0.6449, 0.6573], ["Sn", "4e", 0.2489, 0.1626, 0.4965], ["P", "4e", 0.1382, 0.6312, 0.1483], ["P", "4e", 0.3483, 0.6369, 0.8546], ["O", "4e", 0.0063, 0.0229, 0.367], ["O", "4e", 0.1134, 0.6902, 0.5746], ["O", "4e", 0.2132, 0.7025, 0.283], ["O", "4e", 0.2567, 0.0158, 0.6443], ["O", "4e", 0.3204, 0.0518, 0.2876], ["O", "4e", 0.3328, 0.6106, 0.966], ["O", "4e", 0.4965, 0.7441, 0.8781]], "relaxed_in": "r²SCAN", "starting_structure": "a calculated one from the Materials Project"}, "values": {"bulk_modulus_GPa": 31.7, "shear_modulus_GPa": 18.1, "young_modulus_GPa": 45.6, "poisson_ratio": 0.26, "elastically_stable": true, "elastic_constants_GPa": {"C11": 75.9, "C12": 15.6, "C13": 22.0, "C22": 49.1, "C23": 18.0, "C33": 60.1, "C44": 16.4, "C55": 22.6, "C66": 13.1, "C15": 10.2, "C25": 0.1, "C35": 9.7, "C46": 2.8}, "density_g_per_cm3": 3.2, "hydrostatic_bulk_modulus_GPa": 30.4, "bulk_modulus_bounds_GPa": [30.4, 32.9], "shear_modulus_bounds_GPa": [17.1, 19.1], "universal_anisotropy_index": 0.64, "bulk_over_shear_modulus": 1.75, "young_moduli_along_x_y_z_GPa": [63.5, 41.8, 47.2], "linear_compressibilities_along_x_y_z_per_TPa": [8.35, 13.8, 10.8], "longitudinal_sound_speed_km_per_s": 4.18, "transverse_sound_speed_km_per_s": 2.38, "mean_sound_speed_km_per_s": 2.64, "debye_temperature_K": 312, "minimum_lattice_thermal_conductivity_W_per_m_K": 0.78}, "ground_state": {"method": "r²SCAN", "program": "dft", "energy_above_hull_meV_per_atom": 0, "magnetic_order": "none"}, "run_times": {"this_property": ["r²SCAN relaxation in a fixed cell for the elastic constants, 7 runs (48 atoms, 32 k-points): from 5 s (7 steps) to 6 s (9 steps) on one H100 GPU, summing to 40 s.", "r²SCAN relaxation in a fixed cell for the elastic constants, 2 runs (48 atoms, 32 k-points): 2.3 min (6 steps) and 4.9 min (9 steps) on 4 vCPUs (Intel Xeon).", "Together these used 29 vCPU-minutes and 40 s of an H100."]}}